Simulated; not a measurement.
{"material": "amorphous Ta₆₃La₃₇ oxide", "family": "optical oxide films and glasses", "design": {"base": "Ta", "second": "La", "second_percent": 37, "third": null, "third_percent": 0, "fourth": null, "fourth_percent": 0}, "nominal_atomic_percent": {"La": 11.82, "O": 68.05, "Ta": 20.13}, "method": "One cell of this glass, which learned potentials quenched from the melt and DFT then relaxed. One cell's values scatter about the glass's. Springs kept the hot anions from pairing. So fast a quench leaves more disorder than a real glass has, and the composition may really crystallise or unmix. VASP then calculated the cells in r²SCAN+rVV10 at one k-point, without spin. A cell counts as relaxed if no force is over 0.15 eV/Å. A learned potential proposes how the ions follow a strain or a field, and directions in which it slides are pinned. That can leave one cell's modulus a fifth too high. The moduli are Voigt's averages, an upper bound. Neighbours are counted within 1.32 times the cation's usual distance to its three nearest anions, and their means are over the cations. The mean bond length averages each kind of bond's median. The formation energy is from the elements' crystals and molecules, whose runs had their own cutoff and k-meshes, with no correction. The electrons' responses are plain r²SCAN's. The spectrum is of independent electrons on a finer mesh, with the empty bands raised by HSE06's shift. Tauc's line is fitted where α is 30,000 to 200,000 per cm, and no gap is given where it ends well below the cells' lowest transitions. The index is at 633 nm, from ε∞ in a finite field, with that spectrum's dispersion.", "check_against_measurements": {"summary": "Against measurements on dense films and bulk glasses of oxides and oxynitrides, this method's mean error, and its root-mean-square error in a change, were: density 1% low and 5% (45 cases); Young's modulus 18% low and 21% (29 cases); index 1% high and 3% (34 cases); dielectric constant κ 3% low and 37% (76 cases); Tauc gap 13% low and 23% (31 cases, and 1 with no value). Over amorphous materials of all sorts, they were 1% high and 2% for 50 bond lengths, and 1% high and 13% for 53 coordination numbers. No formation energy or thermal conductivity was compared.", "properties": {"density": {"bar": "met", "least_change_taken_as_resolved": "12%"}, "Young's modulus": {"bar": "missed, with an error in a change of 21% (23% among films), against a bar of 11% and 64% for predicting no change", "least_change_taken_as_resolved": "26%"}, "refractive index": {"bar": "missed, with an error in a change of 4.1% among films, against a bar of 3.5% and 19% for predicting no change", "least_change_taken_as_resolved": "7%"}, "dielectric constant κ": {"bar": "missed, with an error in a change of 37% (45% among films), against a bar of 15% and 90% for predicting no change", "least_change_taken_as_resolved": "57%"}, "Tauc gap": {"bar": "missed, with an error in a change of 23%, against a bar of 9% and 39% for predicting no change", "least_change_taken_as_resolved": "26%"}, "mean bond length": {"bar": "missed, with an error in a change of 2.7% among films, against a bar of 2% and 22% for predicting no change", "least_change_taken_as_resolved": "4%"}, "mean coordination number": {"bar": "missed, with an error in a change of 13% (15% among films), against a bar of 10% and 69% for predicting no change", "least_change_taken_as_resolved": "17%"}}}, "known_limit": "In the comparison with measurements, five of nine films with much La or Zr had a calculated κ of 1.6 to 1.8 times the measured one, though two of LaLuO₃ had a third too little. So a rise in κ that comes from adding either may not be real.", "atoms_in_the_cell": {"La": 12, "O": 68, "Ta": 20}, "density_g_per_cm3": 7.241, "youngs_modulus_gpa": 83.235, "mean_coordination": 6.406, "mean_bond_length_angstrom": 2.229, "formation_energy_ev_per_atom": -3.331, "static_dielectric_constant": 20.021, "refractive_index": 2.048, "tauc_gap_ev": 5.046, "bulk_modulus_gpa": 73.62, "shear_modulus_gpa": 31.731, "electronic_dielectric_constant": 4.052, "hse06_gap_between_levels_at_gamma_ev": 4.99, "failures": [], "structure_from_the_learned_potential": {"cubic_cell_side_angstrom": 11.436, "positions_angstrom": {"La": [[0.884, 8.983, 7.915], [0.749, 3.933, 10.69], [4.355, 9.698, 10.079], [10.269, 0.043, 5.786], [5.585, 9.432, 2.563], [6.711, 1.67, 5.927], [5.971, 5.224, 7.829], [2.979, 11.166, 5.434], [10.158, 0.413, 10.765], [8.647, 8.082, 5.012], [6.438, 4.546, 3.286], [1.407, 4.453, 3.286]], "O": [[4.321, 1.802, 1.156], [4.029, 3.8, 2.799], [9.296, 7.617, 1.748], [1.603, 3.817, 5.809], [11.123, 5.072, 1.355], [10.694, 8.696, 10.887], [2.065, 1.604, 3.127], [5.27, 11.145, 6.361], [4.466, 0.473, 9.865], [8.018, 3.415, 4.767], [1.392, 3.315, 8.471], [4.204, 11.304, 3.35], [11.053, 1.926, 7.012], [10.611, 0.252, 3.344], [4.806, 7.219, 6.616], [8.274, 0.446, 4.57], [8.173, 3.746, 7.46], [5.93, 4.326, 0.862], [7.886, 6.972, 11.138], [3.951, 5.556, 0.022], [10.463, 4.391, 8.752], [3.616, 8.962, 0.829], [7.728, 6.182, 6.45], [2.139, 8.089, 5.174], [2.96, 6.962, 2.859], [8.692, 1.783, 9.443], [7.265, 4.592, 9.92], [3.243, 5.429, 4.952], [6.779, 9.297, 0.393], [3.801, 3.977, 7.697], [11.41, 6.595, 3.64], [6.637, 11.433, 2.124], [5.485, 4.181, 5.645], [11.381, 1.88, 1.266], [1.485, 10.345, 3.567], [0.655, 8.488, 1.972], [6.153, 9.488, 8.574], [1.075, 6.188, 7.755], [8.596, 4.643, 1.902], [2.779, 1.205, 7.754], [8.591, 9.777, 9.877], [3.513, 9.47, 7.673], [7.146, 9.023, 6.416], [5.483, 7.099, 1.174], [0.543, 1.666, 10.04], [1.028, 10.996, 6.662], [5.979, 2.173, 3.629], [4.519, 9.124, 4.901], [5.496, 6.667, 9.662], [9.81, 3.423, 11.147], [3.797, 2.033, 5.129], [8.263, 0.057, 7.335], [1.92, 9.363, 9.959], [9.198, 10.391, 1.133], [10.564, 4.916, 6.003], [7.842, 9.487, 3.356], [8.784, 5.905, 4.102], [8.718, 1.676, 1.858], [9.648, 9.061, 7.254], [1.788, 7.119, 0.076], [0.876, 10.815, 0.778], [11.226, 11.082, 8.786], [2.166, 3.93, 1.086], [5.739, 2.313, 8.072], [10.818, 9.106, 4.799], [3.712, 3.14, 10.338], [10.675, 3.535, 3.36], [5.58, 6.857, 3.907]], "Ta": [[0.763, 0.428, 2.399], [6.265, 6.003, 11.188], [3.615, 3.773, 5.89], [4.044, 7.174, 4.877], [8.319, 11.305, 2.748], [0.83, 1.196, 8.197], [0.929, 8.91, 0.125], [9.854, 3.123, 1.735], [5.209, 9.325, 6.818], [8.1, 9.821, 8.004], [4.135, 1.987, 8.891], [8.832, 3.58, 9.419], [4.294, 1.692, 3.048], [0.834, 8.47, 3.852], [9.913, 6.047, 2.464], [4.027, 3.684, 0.754], [3.43, 7.098, 1.067], [8.735, 4.71, 5.862], [8.508, 8.807, 0.17], [0.522, 4.533, 7.308]]}}, "structure_relaxed_by_dft": {"cubic_cell_side_angstrom": 11.349, "positions_angstrom": {"La": [[0.876, 8.844, 7.814], [0.786, 3.88, 10.638], [4.351, 9.611, 10.012], [10.173, 0.05, 5.75], [5.535, 9.304, 2.52], [6.642, 1.676, 5.92], [5.934, 5.203, 7.761], [2.98, 11.039, 5.415], [10.048, 0.424, 10.689], [8.635, 7.993, 4.962], [6.403, 4.508, 3.262], [1.394, 4.455, 3.32]], "O": [[4.227, 1.788, 1.134], [4.002, 3.759, 2.812], [9.203, 7.586, 1.781], [1.585, 3.708, 5.769], [11.015, 5.073, 1.265], [10.594, 8.567, 10.798], [2.068, 1.622, 3.148], [5.269, 11.042, 6.296], [4.415, 0.483, 9.827], [7.97, 3.345, 4.716], [1.402, 3.254, 8.414], [4.144, 11.164, 3.288], [10.944, 1.952, 6.977], [10.53, 0.289, 3.305], [4.775, 7.146, 6.574], [8.187, 0.468, 4.54], [8.111, 3.692, 7.39], [5.876, 4.264, 0.856], [7.865, 6.906, 11.063], [4.017, 5.532, 11.247], [10.4, 4.367, 8.692], [3.525, 8.834, 0.808], [7.706, 6.133, 6.422], [2.11, 8.062, 5.214], [2.907, 6.924, 2.883], [8.582, 1.74, 9.359], [7.19, 4.553, 9.858], [3.184, 5.367, 4.954], [6.708, 9.222, 0.356], [3.749, 3.991, 7.673], [11.29, 6.568, 3.669], [6.548, 11.341, 2.077], [5.451, 4.14, 5.605], [0.015, 1.974, 1.298], [1.484, 10.268, 3.513], [0.684, 8.372, 1.943], [6.143, 9.416, 8.514], [1.091, 6.168, 7.705], [8.479, 4.639, 1.812], [2.778, 1.191, 7.672], [8.556, 9.721, 9.814], [3.499, 9.398, 7.604], [7.137, 8.923, 6.362], [5.424, 7.038, 1.194], [0.589, 1.597, 9.995], [1.011, 10.945, 6.618], [5.966, 2.138, 3.572], [4.498, 9.039, 4.849], [5.522, 6.709, 9.55], [9.73, 3.366, 11.041], [3.845, 1.961, 5.117], [8.221, 0.06, 7.268], [1.902, 9.27, 9.846], [9.138, 10.309, 1.144], [10.525, 4.908, 5.949], [7.766, 9.411, 3.352], [8.668, 5.823, 4.06], [8.661, 1.645, 1.792], [9.637, 8.968, 7.185], [1.756, 7.008, 0.01], [0.835, 10.731, 0.764], [11.073, 10.992, 8.696], [2.198, 4.231, 1.122], [5.679, 2.361, 8.088], [10.739, 9.086, 4.736], [3.505, 3.113, 10.317], [10.509, 3.713, 3.32], [5.543, 6.78, 3.872]], "Ta": [[0.78, 0.439, 2.383], [6.218, 5.963, 11.084], [3.583, 3.706, 5.873], [3.996, 7.106, 4.827], [8.226, 11.223, 2.725], [0.819, 1.162, 8.128], [0.925, 8.826, 0.104], [9.76, 3.123, 1.682], [5.204, 9.22, 6.768], [8.081, 9.733, 7.945], [4.058, 2.002, 8.867], [8.742, 3.535, 9.312], [4.267, 1.648, 3.034], [0.844, 8.397, 3.826], [9.834, 5.982, 2.43], [4.006, 3.676, 0.778], [3.363, 6.967, 1.04], [8.697, 4.665, 5.781], [8.46, 8.728, 0.174], [0.525, 4.498, 7.277]]}}, "run_times": ["melt and quench on the learned potential PET-MAD-S 1.6 (with VASP's single points, to correct its pressure), 6 runs (100 to 101 atoms): 6,439 to 9,355 s each on 4 vCPUs (AMD EPYC).", "r²SCAN+rVV10 relaxation in VASP, 6 runs (100 to 101 atoms): 760 to 5,413 s each on 16 vCPUs (AMD EPYC, Intel Xeon).", "r²SCAN response to a field in VASP, 4 runs (100 atoms): 2,301 to 4,001 s each on 16 vCPUs (AMD EPYC).", "r²SCAN+rVV10 force constants in VASP, 4 runs (100 atoms): 1,024 to 2,137 s each on 16 vCPUs (AMD EPYC).", "r²SCAN+rVV10 elastic constants in VASP, 6 runs (100 to 101 atoms): 1,182 to 2,863 s each on 16 vCPUs (AMD EPYC, Intel Xeon).", "HSE06 levels in VASP, 4 runs (100 atoms): 343 to 599 s each on 16 vCPUs (AMD EPYC, Intel Xeon).", "r²SCAN optical spectrum in VASP, 4 runs (100 atoms): 836 to 1,903 s each on 16 vCPUs (AMD EPYC, Intel Xeon)."]}